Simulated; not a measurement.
{"formula": "YMgIn", "space_group": "P-62m", "property": "relaxed structure and formation energy", "method": {"name": "r²SCAN", "program": "dft", "known_error": "On alloys and other crystals with few anions or none in our tests, it missed measured formation enthalpies by 0.05 eV per atom and volumes by 1.5% on average."}, "notes": ["A learned potential took the relaxation's first steps, and DFT finished it. No distortion of lower symmetry was looked for, except any that an order of spins or orbitals brings, so the crystal may be unstable against one.", "The hull is built from a list of measured and predicted phases of these elements, in the same method. Most of those were relaxed by a learned potential and then loosely by DFT, which in a few left the potential's cell as it was.", "In our tests the cohesive energies of 22 transition metals missed by 0.4 eV per atom on average, and a compound carries its elements' errors in proportion.", "The states at the Fermi level are averaged over about 0.1 eV.", "A label such as In1 counts that element's sites, in the structure's order.", "Our list of phases has no other structure of this formula, so none was compared."], "values": {"formation_energy_eV_per_atom": -0.524, "energy_above_hull_meV_per_atom": 0, "cohesive_energy_eV_per_atom": 3.27, "band_gap_eV": 0.0, "states_at_fermi_level_per_eV_per_atom": 0.13, "unenhanced_sommerfeld_coefficient_mJ_per_K2_per_mol_of_atoms": 0.31, "density_g_per_cm3": 4.97, "volume_Å3_per_atom": 25.41, "magnetic_order": "none", "dimensions_of_bonding": 3, "is_polar": false, "nearest_neighbours_Å": {"Mg–In": 2.92, "Y–In": 3.23}, "neighbours": {"Y": "5 In (4 at 3.23 and 1 at 3.27 Å), 6 Mg (2 at 3.38 and 4 at 3.67 Å) and 4 Y at 3.86 Å", "Mg": "4 In (2 at 2.92 and 2 at 2.96 Å), 2 Mg at 3.14 Å and 6 Y (2 at 3.38 and 4 at 3.67 Å)", "In1": "6 Mg at 2.96 Å and 3 Y at 3.27 Å", "In2": "3 Mg at 2.92 Å and 6 Y at 3.23 Å"}, "lowest_mixture_of_other_formulas": [{"formula": "YMg2In", "space_group": "P4/mmm", "share_of_atoms": 0.667, "formation_energy_eV_per_atom": -0.349, "structure_is_from": "Alexandria"}, {"formula": "YIn", "space_group": "Cmcm", "share_of_atoms": 0.333, "formation_energy_eV_per_atom": -0.621, "structure_is_by_analogy": true}], "energy_above_that_mixture_meV_per_atom": -84}, "structure": {"cell": {"a": 7.523, "c": 4.665}, "sites": [["Y", "3f", 0.4341, 0, 0], ["Mg", "3g", 0.7587, 0, 0.5], ["In", "1a", 0, 0, 0], ["In", "2d", "1/3", "2/3", 0.5]], "relaxed_in": "r²SCAN", "before_relaxation": {"source": "a calculated one from the Materials Project", "space_group": "P-62m", "cell": {"a": 7.515, "c": 4.668}, "sites": [["Y", "3f", 0.4339, 0, 0], ["Mg", "3g", 0.7577, 0, 0.5], ["In", "1a", 0, 0, 0], ["In", "2d", "1/3", "2/3", 0.5]]}}, "notes_on_the_results": {"notes": ["The formation energy is relative to hcp Y (ferromagnetic in r²SCAN, unlike the real metal; the moments lower it by about 40 meV per atom), hcp Mg and tetragonal In.", "The YIn in the mixture lies 17 meV per atom below a measured form, which is in space group Pm-3m (COD 1539397).", "The relaxed crystal is itself among the listed phases, one from the Materials Project, and the Materials Project or the COD lists a sample in its space group.", "No lower state came from starting with parallel spins.", "It has no gap, as the valence and conduction bands overlap, by at least 0.68 eV."]}, "run_times": {"relaxation_and_ground_state": ["r²SCAN single point, 5 runs (9 atoms): from 6 s (200 k-points, light settings) to 74 s (200 k-points, spin-polarised, light settings) on 4 vCPUs, summing to 2.2 min.", "r²SCAN relaxation (9 atoms, 200 k-points, 5 steps): 67 s on 4 vCPUs (Intel Xeon).", "r²SCAN single point with band energies, 2 runs (9 atoms, 243 k-points): 15 s (bands at 108 k-points) and 15 s (bands at 298 k-points) on 16 vCPUs.", "r²SCAN single point with band energies, 2 runs (9 atoms, 243 k-points): 22 s (bands at 17 k-points) and 25 s (bands at 14 k-points) on 4 vCPUs (Intel Xeon).", "Together these used 24 vCPU-minutes."]}}